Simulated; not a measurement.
{"formula": "Mn4Se3S2", "space_group": "C2/m", "property": "orbital make-up of the electronic states", "method": {"name": "r²SCAN, with Löwdin's projections of the states", "program": "our DFT code", "known_error": "In our tests on 61 crystals, our DFT code and VASP agreed within 0.05 eV on a centre and 1 point on a share nine times in ten, but another choice of orbitals often changes a share by 10 to 60% of itself, and typically moves a centre by 0.1 eV, or by 0.3 for an early metal's d and 0.7 for a metal's p."}, "notes": ["Our DFT code projects the states on free atoms' orbitals, made orthogonal by Löwdin's method, and our own script averages over energy, so counts and shares are approximate.", "A shell's centre is the mean energy of the middle 80% of its filled states, over all its element's atoms, and its marks are the means around their 10% and 90% points. Its count includes its share of the bonds, so a formally empty shell has one too.", "Energies are from the Fermi level, and states are counted down to −12 eV, or −17 for Se 4p and S 3p. A shell may have gaps between its marks, so its centre is a mean and needn't be a level. Weight in a distant band can pull a mark far out, and the centre too.", "Densities of states are of both spins, and are converged to about 5%, except beside narrow peaks and in dips. Those at the Fermi level are averaged over about 0.1 eV, so beside a steep edge they take in its tail.", "The rest of the states lies in shells that aren't named, such as most elements' outer s, or in no orbital, as between the atoms. Most metals' empty p shells aren't projected on, so their neighbours' counts and shares take in part of that weight.", "These states are calculated without spin–orbit coupling, which would split Se 4p.", "The remaining notes are on the crystal's structure and ground state.", "Without a U, r²SCAN can turn an insulating sulfide or selenide with moments into a metal, as r²SCAN did GaV₄S₈ in our tests, though most such metals had no gap in HSE06 either.", "r²SCAN can give a metal moments that are too large, or that the real one lacks, and can choose the wrong order.", "r²SCAN's large moments on Mn made several metals' volumes over 5% too large in our tests."], "structure": {"cell": {"a": 12.383, "b": 3.712, "c": 9.163, "beta": 122.37}, "sites": [["Mn", "4i", 0.2061, 0, 0.324], ["Mn", "4i", 0.4021, 0, 0.1107], ["Se", "2a", 0, 0, 0], ["Se", "4i", 0.1994, 0, 0.7986], ["S", "4i", 0.3923, 0, 0.6144]], "relaxed_in": "r²SCAN", "starting_structure": "a calculated one from the Alexandria database"}, "values": {"filled_shells": {"Mn 3d": {"electrons_per_atom": 5.3, "centre_eV": -3.51, "lower_mark_eV": -4.9, "upper_mark_eV": -1.7}, "Se 4p": {"electrons_per_atom": 4.9, "centre_eV": -3.4, "lower_mark_eV": -5.6, "upper_mark_eV": -1.1}, "S 3p": {"electrons_per_atom": 4.9, "centre_eV": -3.41, "lower_mark_eV": -5.5, "upper_mark_eV": -1.1}}, "states_at_the_fermi_level_per_eV_per_atom": 0.32, "mean_states_per_eV_per_atom_in_ranges_from_the_fermi_level": {"−1.5 to 0 eV": 0.41, "−0.3 to 0 eV": 0.33, "0 to 0.3 eV": 0.32, "0 to 1.5 eV": 0.22}, "shares_at_the_fermi_level_percent": {"Se 4p": 42, "Mn 3d": 34, "S 3p": 19, "the rest": 5}, "states_at_the_fermi_level_per_eV_per_atom_of_its_element": {"Mn 3d": 0.24, "Se 4p": 0.4, "S 3p": 0.28}}, "ground_state": {"method": "r²SCAN", "program": "our DFT code", "energy_above_hull_meV_per_atom": 54, "magnetic_order": "antiferromagnetic"}, "notes_on_the_results": {"notes": ["Within 1.5 eV of the Fermi level the density of states, per eV and atom and averaged over about 0.1 eV, is highest (0.61) at the upper end of that range. Within 1.5 eV of the Fermi level it is lowest (0.046) at +0.90 eV."]}, "run_times": {"this_property": ["Our DFT code, r²SCAN single point with density of states (18 atoms, 160 k-points, 1,008-point k-mesh for the density of states, spin-polarised): 88 s on 16 vCPUs (AMD EPYC)."]}}